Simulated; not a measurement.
{"formula": "La2MgRuO6", "space_group": "R-3", "property": "Bader charges", "method": {"name": "r²SCAN, with Bader's analysis of the density", "program": "our DFT code", "known_error": "In our tests on over 100 crystals, our DFT code's and VASP's mean charges of an element differed by 0.01 e in the median, and by about 0.3 e at most, in perchlorates, where our DFT code's match a calculation with all the electrons."}, "notes": ["A Bader charge is not an oxidation state: in a salt it's usually smaller, and in an alloy it also counts how the atoms share the space.", "Our own script averages the atoms' charges, and gives any maximum of the density on a bond between two like atoms of a non-metal or metalloid to those atoms.", "The remaining notes are on the crystal's structure and ground state.", "r²SCAN can choose the wrong magnetic order, or give one to a crystal that really has none."], "caution": "The crystal's structure or ground state is in some doubt; see the notes after the results.", "values": {"mean_charges_e": {"La": 2.14, "Mg": 1.76, "Ru": 1.82, "O": -1.31}, "mean_basin_volumes_Å3": {"La": 17.6, "Mg": 4.3, "Ru": 10.2, "O": 12.1}}, "structure": {"cell": {"a": 5.667, "c": 13.215}, "sites": [["La", "6c", 0, 0, 0.2521], ["Mg", "3a", 0, 0, 0], ["Ru", "3b", 0, 0, 0.5], ["O", "18f", 0.0034, 0.4265, 0.2484]], "relaxed_in": "r²SCAN", "starting_structure": "a calculated one, made by putting other elements into a structure from the Materials Project or the Crystallography Open Database and relaxing it with the learned potential PET-OMat"}, "ground_state": {"method": "r²SCAN", "program": "our DFT code", "energy_above_hull_meV_per_atom": 7, "magnetic_order": "ferromagnetic"}, "notes_on_the_results": {"notes": ["The remaining notes are on the crystal's structure and ground state.", "The crystal lies 7 meV per atom above another structure of this formula, one from our own calculations in space group P2_1/c.", "Without a U, the gap in r²SCAN of a compound with moments on an open d shell can be several times too narrow.", "The ground state leaves out spin–orbit coupling, which is strong on Ru, and can change or remove the moments, and with them the order and any gap."]}, "run_times": {"this_property": ["Our DFT code, r²SCAN single point with Bader charges (10 atoms, 8×8×8 k-mesh, spin-polarised): 16 s on 16 vCPUs (AMD EPYC)."]}}